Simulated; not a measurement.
{"formula": "WNiRh2", "space_group": "I4/mmm", "property": "orbital make-up of the electronic states", "method": {"name": "r²SCAN, with Löwdin's projections of the states", "program": "our DFT code", "known_error": "In our tests on 61 crystals, our DFT code and VASP agreed within 0.05 eV on a centre and 1 point on a share nine times in ten, but another choice of orbitals often changes a share by 10 to 60% of itself, and typically moves a centre by 0.1 eV, or by 0.3 for an early metal's d and 0.7 for a metal's p."}, "notes": ["Our DFT code projects the states on free atoms' orbitals, made orthogonal by Löwdin's method, and our own script averages over energy, so counts and shares are approximate.", "A shell's centre is the mean energy of the middle 80% of its filled states, over all its element's atoms, and its marks are the means around their 10% and 90% points. Its count includes its share of the bonds, so a formally empty shell has one too.", "Energies are from the Fermi level, and states are counted down to −12 eV, or −17 for W 5d. A shell may have gaps between its marks, so its centre is a mean and needn't be a level. Weight in a distant band can pull a mark far out, and the centre too.", "Densities of states are of both spins, and are converged to about 5%, except beside narrow peaks and in dips. Those at the Fermi level are averaged over about 0.1 eV, so beside a steep edge they take in its tail.", "The rest of the states lies in shells that aren't named, such as most elements' outer s, or in no orbital, as between the atoms. Most metals' empty p shells aren't projected on, so their neighbours' counts and shares take in part of that weight.", "These states are calculated without spin–orbit coupling, which would split W 5d."], "values": {"filled_shells": {"W 5d": {"electrons_per_atom": 4.8, "centre_eV": -3.35, "lower_mark_eV": -5.6, "upper_mark_eV": -0.8}, "Ni 3d": {"electrons_per_atom": 8.8, "centre_eV": -1.79, "lower_mark_eV": -3.9, "upper_mark_eV": -0.5}, "Rh 4d": {"electrons_per_atom": 8.2, "centre_eV": -3.25, "lower_mark_eV": -5.4, "upper_mark_eV": -0.9}}, "states_at_the_fermi_level_per_eV_per_atom": 0.83, "mean_states_per_eV_per_atom_in_ranges_from_the_fermi_level": {"−1.5 to 0 eV": 1.38, "−0.3 to 0 eV": 1.13, "0 to 0.3 eV": 0.66, "0 to 1.5 eV": 0.63}, "shares_at_the_fermi_level_percent": {"Rh 4d": 37, "Ni 3d": 36, "W 5d": 15, "the rest": 12}, "states_at_the_fermi_level_per_eV_per_atom_of_its_element": {"W 5d": 0.5, "Ni 3d": 1.2, "Rh 4d": 0.62}}, "structure": {"cell": {"a": 3.815, "c": 7.352}, "sites": [["W", "2a", 0, 0, 0], ["Ni", "2b", 0, 0, 0.5], ["Rh", "4d", 0, 0.5, 0.25]], "relaxed_in": "r²SCAN", "starting_structure": "a calculated one from the Alexandria database"}, "ground_state": {"method": "r²SCAN", "program": "our DFT code", "energy_above_hull_meV_per_atom": 45, "magnetic_order": "none"}, "notes_on_the_results": {"notes": ["Within 1.5 eV of the Fermi level the density of states, per eV and atom and averaged over about 0.1 eV, is highest (1.92) at −1.25 eV. Within 1.5 eV of the Fermi level it is lowest (0.51) at +0.40 eV.", "The remaining notes are on the crystal's structure and ground state.", "The crystal lies 45 meV per atom above another structure of this formula, one from Alexandria in space group Pmmn."]}, "run_times": {"this_property": ["Our DFT code, r²SCAN single point with density of states (4 atoms, 11×11×11 k-mesh, 19×19×19 k-mesh for the density of states): 35 s on 4 vCPUs (Intel Xeon)."]}}